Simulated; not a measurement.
{"series": "Wet etching by water, with 3 further water molecules: M(OH)F₂–OM(OH)₃", "what_changes": "the element M", "about": "These values are gathered from the members' own records, and the series may have further members that aren't given here. A pair of members is compared in the methods that have both. The methods disagree on it if two put it in opposite orders, each by more than any stated margin, and it's otherwise too close to tell if one is within that margin. Signs are counted likewise. A percentage is null where the mean size is within the margin. Agreement between methods doesn't show that they're right.", "quantities": [{"quantity": "the free-energy barrier at 25 °C, in kJ/mol, as the largest rise from the separate reactants, their complex or an intermediate", "methods_and_checks": ["Each cluster is a free molecule, whose name gives the bond that breaks after a dash, or as atoms 1 and 2 of its SMILES, and one step's rate isn't a film's etch rate. The functionals' values are def2-TZVPD single points by PySCF 2.15.1, in SMD water unless another continuum is named, on B3LYP-D4's structures, which a learned potential proposed, and with B3LYP-D4's vibrations. Any CCSD(T) is Psi4 1.11's DLPNO, with MP2's correction to the basis limit and ωB97M-V's solvation. The separate reactants are the cluster alone, and the etchant with its waters, each at 1 mol/L but for water, which is pure. Every method's barrier is along the path whose top is the lowest found by ωB97M-V, though it may start from a minimum beside that path, and every method's highest free energy is on that same path, which needn't be the lowest by the other methods. These calculations missed their check against measurements. ωB97M-V's barriers are 13 kJ/mol (17%) off on average for molecules in water, and order 49 of 53 clearly different pairs rightly, but its differences are about as far off as the measured ones are large. Against films' etch rates it's 27 kJ/mol (30%) off for Si, Ge and their compounds, and 44 (54%) too low for metals' oxides. It orders only 24 of 35 clear pairs of films rightly, and wrongly makes nitride faster than silica in dilute HF, and Ge slower than Si in H₂O₂.", {"for": ["Sn(OH)F₂–OSn(OH)₃", "Ti(OH)F₂–OTi(OH)₃", "Zr(OH)F₂–OZr(OH)₃", "Hf(OH)F₂–OHf(OH)₃"], "about": "A metal starts with at most four neighbours here, fewer than it has in many solids, and so may react far more easily than its film. Its levels include its uptake of water, which is taken to be fast, so they aren't like for like with a nonmetal's. It can take up only the case's own few waters, which it shares with any second metal, so it may still have too few."}], "members": [{"member": "Si(OH)F₂–OSi(OH)₃", "note": "Associative.", "ωB97M-V": 37.4, "PBE0-D3(BJ)": 50.1, "r²SCAN-D4": 43.2, "LC-ωPBE-D3(BJ)": 42.3, "ωB97M-V in C-PCM": 42.8}, {"member": "Ge(OH)F₂–OGe(OH)₃", "note": "Associative.", "ωB97M-V": 22.1, "PBE0-D3(BJ)": 28.8, "r²SCAN-D4": 26.5, "LC-ωPBE-D3(BJ)": 24.1, "ωB97M-V in C-PCM": 24.2}, {"member": "Sn(OH)F₂–OSn(OH)₃", "note": "Hydrolysis.", "ωB97M-V": 51.3, "PBE0-D3(BJ)": 48.3, "r²SCAN-D4": 53.2, "LC-ωPBE-D3(BJ)": 53.0, "ωB97M-V in C-PCM": 53.7}, {"member": "Ti(OH)F₂–OTi(OH)₃", "note": "Hydrolysis.", "ωB97M-V": 41.0, "PBE0-D3(BJ)": 31.2, "r²SCAN-D4": 43.7, "LC-ωPBE-D3(BJ)": 31.4, "ωB97M-V in C-PCM": 60.6}, {"member": "Zr(OH)F₂–OZr(OH)₃", "note": "Hydrolysis.", "ωB97M-V": 53.0, "PBE0-D3(BJ)": 45.7, "r²SCAN-D4": 46.0, "LC-ωPBE-D3(BJ)": 52.3, "ωB97M-V in C-PCM": 60.5}, {"member": "Hf(OH)F₂–OHf(OH)₃", "note": "Hydrolysis.", "ωB97M-V": 62.8, "PBE0-D3(BJ)": 55.0, "r²SCAN-D4": 55.6, "LC-ωPBE-D3(BJ)": 62.1, "ωB97M-V in C-PCM": 73.1}], "agreement": {"margin": 4.0, "all methods": {"on_each_member's_sign": {"agree": 6, "disagree": 0}, "on_each_pair's_order": {"agree": 7, "disagree": 4, "too_close_to_tell": 4}}, "PBE0-D3(BJ) against ωB97M-V": {"on_each_member's_sign": {"agree": 6, "disagree": 0}, "on_each_pair's_order": {"agree": 10, "disagree": 1, "too_close_to_tell": 4}, "mean_difference": -1.42, "mean_absolute_difference_as_percent_of_the_mean_size": 17.7, "mean_absolute_difference_in_changes_between_members_as_percent_of_their_mean_size": 61.5}, "r²SCAN-D4 against ωB97M-V": {"on_each_member's_sign": {"agree": 6, "disagree": 0}, "on_each_pair's_order": {"agree": 10, "disagree": 0, "too_close_to_tell": 5}, "mean_difference": 0.1, "mean_absolute_difference_as_percent_of_the_mean_size": 10.8, "mean_absolute_difference_in_changes_between_members_as_percent_of_their_mean_size": 38.4}, "LC-ωPBE-D3(BJ) against ωB97M-V": {"on_each_member's_sign": {"agree": 6, "disagree": 0}, "on_each_pair's_order": {"agree": 13, "disagree": 0, "too_close_to_tell": 2}, "mean_difference": -0.4, "mean_absolute_difference_as_percent_of_the_mean_size": 7.3, "mean_absolute_difference_in_changes_between_members_as_percent_of_their_mean_size": 31.8}, "ωB97M-V in C-PCM against ωB97M-V": {"on_each_member's_sign": {"agree": 6, "disagree": 0}, "on_each_pair's_order": {"agree": 11, "disagree": 1, "too_close_to_tell": 3}, "mean_difference": 7.88, "mean_absolute_difference_as_percent_of_the_mean_size": 17.7, "mean_absolute_difference_in_changes_between_members_as_percent_of_their_mean_size": 43.5}}}, {"quantity": "the path's highest free energy above the separate reactants at 25 °C, in kJ/mol", "methods_and_checks": ["Each cluster is a free molecule, whose name gives the bond that breaks after a dash, or as atoms 1 and 2 of its SMILES, and one step's rate isn't a film's etch rate. The functionals' values are def2-TZVPD single points by PySCF 2.15.1, in SMD water unless another continuum is named, on B3LYP-D4's structures, which a learned potential proposed, and with B3LYP-D4's vibrations. Any CCSD(T) is Psi4 1.11's DLPNO, with MP2's correction to the basis limit and ωB97M-V's solvation. The separate reactants are the cluster alone, and the etchant with its waters, each at 1 mol/L but for water, which is pure. Every method's barrier is along the path whose top is the lowest found by ωB97M-V, though it may start from a minimum beside that path, and every method's highest free energy is on that same path, which needn't be the lowest by the other methods. These calculations missed their check against measurements. ωB97M-V's barriers are 13 kJ/mol (17%) off on average for molecules in water, and order 49 of 53 clearly different pairs rightly, but its differences are about as far off as the measured ones are large. Against films' etch rates it's 27 kJ/mol (30%) off for Si, Ge and their compounds, and 44 (54%) too low for metals' oxides. It orders only 24 of 35 clear pairs of films rightly, and wrongly makes nitride faster than silica in dilute HF, and Ge slower than Si in H₂O₂.", {"for": ["Sn(OH)F₂–OSn(OH)₃", "Ti(OH)F₂–OTi(OH)₃", "Zr(OH)F₂–OZr(OH)₃", "Hf(OH)F₂–OHf(OH)₃"], "about": "A metal starts with at most four neighbours here, fewer than it has in many solids, and so may react far more easily than its film. Its levels include its uptake of water, which is taken to be fast, so they aren't like for like with a nonmetal's. It can take up only the case's own few waters, which it shares with any second metal, so it may still have too few."}], "members": [{"member": "Si(OH)F₂–OSi(OH)₃", "ωB97M-V": 35.4, "PBE0-D3(BJ)": 38.9, "r²SCAN-D4": 31.6, "LC-ωPBE-D3(BJ)": 40.3, "ωB97M-V in C-PCM": 39.6}, {"member": "Ge(OH)F₂–OGe(OH)₃", "ωB97M-V": 11.4, "PBE0-D3(BJ)": 13.0, "r²SCAN-D4": 4.0, "LC-ωPBE-D3(BJ)": 14.7, "ωB97M-V in C-PCM": 10.4}, {"member": "Sn(OH)F₂–OSn(OH)₃", "ωB97M-V": -95.3, "PBE0-D3(BJ)": -77.0, "r²SCAN-D4": -103.4, "LC-ωPBE-D3(BJ)": -90.5, "ωB97M-V in C-PCM": -102.1}, {"member": "Ti(OH)F₂–OTi(OH)₃", "ωB97M-V": 12.8, "PBE0-D3(BJ)": 25.8, "r²SCAN-D4": 14.5, "LC-ωPBE-D3(BJ)": 15.6, "ωB97M-V in C-PCM": 18.9}, {"member": "Zr(OH)F₂–OZr(OH)₃", "ωB97M-V": -54.5, "PBE0-D3(BJ)": -30.6, "r²SCAN-D4": -51.2, "LC-ωPBE-D3(BJ)": -50.5, "ωB97M-V in C-PCM": -96.3}, {"member": "Hf(OH)F₂–OHf(OH)₃", "ωB97M-V": -71.6, "PBE0-D3(BJ)": -47.1, "r²SCAN-D4": -67.5, "LC-ωPBE-D3(BJ)": -68.0, "ωB97M-V in C-PCM": -112.7}], "agreement": {"margin": 4.0, "all methods": {"on_each_member's_sign": {"agree": 5, "disagree": 0, "too_close_to_tell": 1}, "on_each_pair's_order": {"agree": 13, "disagree": 1, "too_close_to_tell": 1}}, "PBE0-D3(BJ) against ωB97M-V": {"on_each_member's_sign": {"agree": 6, "disagree": 0}, "on_each_pair's_order": {"agree": 14, "disagree": 0, "too_close_to_tell": 1}, "mean_difference": 14.1, "mean_absolute_difference_as_percent_of_the_mean_size": 30.2, "mean_absolute_difference_in_changes_between_members_as_percent_of_their_mean_size": 18.6}, "r²SCAN-D4 against ωB97M-V": {"on_each_member's_sign": {"agree": 5, "disagree": 0, "too_close_to_tell": 1}, "on_each_pair's_order": {"agree": 14, "disagree": 0, "too_close_to_tell": 1}, "mean_difference": -1.7, "mean_absolute_difference_as_percent_of_the_mean_size": 10.1, "mean_absolute_difference_in_changes_between_members_as_percent_of_their_mean_size": 10.1}, "LC-ωPBE-D3(BJ) against ωB97M-V": {"on_each_member's_sign": {"agree": 6, "disagree": 0}, "on_each_pair's_order": {"agree": 14, "disagree": 0, "too_close_to_tell": 1}, "mean_difference": 3.9, "mean_absolute_difference_as_percent_of_the_mean_size": 8.3, "mean_absolute_difference_in_changes_between_members_as_percent_of_their_mean_size": 1.6}, "ωB97M-V in C-PCM against ωB97M-V": {"on_each_member's_sign": {"agree": 6, "disagree": 0}, "on_each_pair's_order": {"agree": 13, "disagree": 1, "too_close_to_tell": 1}, "mean_difference": -13.4, "mean_absolute_difference_as_percent_of_the_mean_size": 35.9, "mean_absolute_difference_in_changes_between_members_as_percent_of_their_mean_size": 39.2}}}, {"quantity": "the free energy of the whole reaction with the neutral reagent, between separate molecules with no explicit water at 25 °C, in kJ/mol", "methods_and_checks": ["Each cluster is a free molecule, whose name gives the bond that breaks after a dash, or as atoms 1 and 2 of its SMILES, and one step's rate isn't a film's etch rate. The functionals' values are def2-TZVPD single points by PySCF 2.15.1, in SMD water unless another continuum is named, on B3LYP-D4's structures, which a learned potential proposed, and with B3LYP-D4's vibrations. Any CCSD(T) is Psi4 1.11's DLPNO, with MP2's correction to the basis limit and ωB97M-V's solvation. The separate reactants are the cluster alone, and the etchant with its waters, each at 1 mol/L but for water, which is pure.", "Against eight measured equilibria, ωB97M-V's net reactions are 28 kJ/mol (109%) too favourable for the four in which HF replaces a borate's OH, and 6 (47%) off on average for the rest."], "members": [{"member": "Si(OH)F₂–OSi(OH)₃", "ωB97M-V": -2.6, "PBE0-D3(BJ)": -2.1, "r²SCAN-D4": -2.9, "LC-ωPBE-D3(BJ)": -0.9, "CCSD(T)": -0.2, "ωB97M-V in C-PCM": -1.6}, {"member": "Ge(OH)F₂–OGe(OH)₃", "ωB97M-V": -7.5, "PBE0-D3(BJ)": -7.4, "r²SCAN-D4": -7.8, "LC-ωPBE-D3(BJ)": -7.5, "CCSD(T)": -6.0, "ωB97M-V in C-PCM": -3.8}, {"member": "Sn(OH)F₂–OSn(OH)₃", "ωB97M-V": -14.3, "PBE0-D3(BJ)": -13.3, "r²SCAN-D4": -12.8, "LC-ωPBE-D3(BJ)": -13.9, "CCSD(T)": -9.2, "ωB97M-V in C-PCM": -11.8}, {"member": "Ti(OH)F₂–OTi(OH)₃", "ωB97M-V": 10.7, "PBE0-D3(BJ)": 14.0, "r²SCAN-D4": 13.7, "LC-ωPBE-D3(BJ)": 11.8, "CCSD(T)": 20.6, "ωB97M-V in C-PCM": 7.4}, {"member": "Zr(OH)F₂–OZr(OH)₃", "ωB97M-V": 2.8, "PBE0-D3(BJ)": 6.5, "r²SCAN-D4": 6.5, "LC-ωPBE-D3(BJ)": 2.8, "CCSD(T)": 12.6, "ωB97M-V in C-PCM": -4.8}, {"member": "Hf(OH)F₂–OHf(OH)₃", "ωB97M-V": 4.8, "PBE0-D3(BJ)": 6.9, "r²SCAN-D4": 7.0, "LC-ωPBE-D3(BJ)": 3.9, "CCSD(T)": 12.1, "ωB97M-V in C-PCM": -0.6}], "agreement": {"margin": 4.0, "all methods": {"on_each_member's_sign": {"agree": 2, "disagree": 1, "too_close_to_tell": 3}, "on_each_pair's_order": {"agree": 8, "disagree": 0, "too_close_to_tell": 7}}, "PBE0-D3(BJ) against ωB97M-V": {"on_each_member's_sign": {"agree": 4, "disagree": 0, "too_close_to_tell": 2}, "on_each_pair's_order": {"agree": 14, "disagree": 0, "too_close_to_tell": 1}, "mean_difference": 1.78, "mean_absolute_difference_as_percent_of_the_mean_size": 25.1, "mean_absolute_difference_in_changes_between_members_as_percent_of_their_mean_size": 16.4}, "r²SCAN-D4 against ωB97M-V": {"on_each_member's_sign": {"agree": 4, "disagree": 0, "too_close_to_tell": 2}, "on_each_pair's_order": {"agree": 14, "disagree": 0, "too_close_to_tell": 1}, "mean_difference": 1.63, "mean_absolute_difference_as_percent_of_the_mean_size": 25.8, "mean_absolute_difference_in_changes_between_members_as_percent_of_their_mean_size": 18.3}, "LC-ωPBE-D3(BJ) against ωB97M-V": {"on_each_member's_sign": {"agree": 3, "disagree": 0, "too_close_to_tell": 3}, "on_each_pair's_order": {"agree": 13, "disagree": 0, "too_close_to_tell": 2}, "mean_difference": 0.383, "mean_absolute_difference_as_percent_of_the_mean_size": 9.6, "mean_absolute_difference_in_changes_between_members_as_percent_of_their_mean_size": 10.0}, "CCSD(T) against ωB97M-V": {"on_each_member's_sign": {"agree": 4, "disagree": 0, "too_close_to_tell": 2}, "on_each_pair's_order": {"agree": 13, "disagree": 0, "too_close_to_tell": 2}, "mean_difference": 6.0, "mean_absolute_difference_as_percent_of_the_mean_size": 84.3, "mean_absolute_difference_in_changes_between_members_as_percent_of_their_mean_size": 39.7}, "ωB97M-V in C-PCM against ωB97M-V": {"on_each_member's_sign": {"agree": 2, "disagree": 0, "too_close_to_tell": 4}, "on_each_pair's_order": {"agree": 9, "disagree": 0, "too_close_to_tell": 6}, "mean_difference": -1.52, "mean_absolute_difference_as_percent_of_the_mean_size": 55.0, "mean_absolute_difference_in_changes_between_members_as_percent_of_their_mean_size": 50.5}}}]}